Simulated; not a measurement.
{"material": "Ce(001) on TiB(101) (FeB structure)", "family": "metal films on borides", "design": {"metal": "Ce(001)", "substrate": "TiB(101)"}, "method": "The DFT code. r²SCAN+rVV10 with PAW at 450 eV, with spin where the film is Fe, Co, Ni or Cr. A film of four planes (six for Ga, Sb and Bi) is strained to share a cell with the ceramic's slab, usually of up to 140 atoms. PET-MAD picks the best of 16 placings, and DFT relaxes the ceramic's upper half and the film's two nearest planes, with the rest of the film rigid. Each material's crystal and surface energy were calculated once beforehand, and aren't among a design's timed runs.", "check_against_measurements": {"summary": "The work of adhesion was compared with published wetting, mostly read at second hand (Samsonov 1973, Passerone 2006 and 2007, and others). Nearly all is of liquid drops, whose works were divided by 0.78, the median ratio of the liquids' measured tensions to the calculated surface energies. On 18 pairs, changes were 1.21 J/m² off, against 1.36 for predicting none. All 18 were calculated to wet fully, though 13 were measured at over 90°, perhaps on oxidised faces. Each value is then twice the metal's surface energy, whatever the substrate. With one disputed pair, Cu on TiB₂, the method is no better than predicting no change. The height is unchecked. Those pairs are all on TiB₂, ZrB₂ and HfB₂, so the other borides are unchecked, as are films of Sb, Bi and compounds.", "properties": {"work of adhesion": {"bar": "missed, with an error in a change of 1.21 J/m² where at most 0.45 was allowed, and 55% of signs right where 80% were needed", "least_change_taken_as_resolved": "1.3 J/m²"}}}, "no_result": "A structure did not settle.", "run_times": ["search of a film's placings with PET-MAD (160 atoms): 216 s on 16 vCPUs (Intel Xeon).", "r²SCAN+rVV10 relaxation of a slab, 8 runs (40 to 160 atoms): 1,388 to 10,828 s each on 16 vCPUs (AMD EPYC, Intel Xeon).", "r²SCAN+rVV10 relaxation of a slab (120 atoms): 80 s on 16 vCPUs (AMD EPYC)."]}